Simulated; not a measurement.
{"material": "amorphous SiO₂/largely crystalline HfO₂ with an oxide layer of 50% Al and 50% P", "family": "dipole layers between amorphous silica and largely crystalline hafnia", "design": {"dopant": "P", "codopant": "Al", "share": 50}, "added_cations_1e14_per_cm2": {"Al": 3.63, "P": 3.63}, "method": "Learned potentials made this structure. NEP89 quenched the two films, and PET-MAD relaxed them, and then, with every mass set to 25 u, melted the middle of the stack at 5000 K, held it at 3200 K for 4.5 ps, cooled it to 1400 K in 9 ps and then to 100 K, and relaxed it. r²SCAN at 500 eV (PAW, Γ point, dipole correction) then relaxed it for up to 12 steps, towards 0.12 eV/Å. Atoms tagged 0 stayed where the potentials put them, and those tagged 2 moved as one body. The undoped stacks' and crystalline oxides' values were calculated beforehand in the DFT code, with the same PAW files. A threshold shift is the vacuum step of a blank, which is the same stack with a layer of HfO₂, less this stack's. In trials with P alone, no chain of bonds joined the silica to the hafnia in 3 of 16 cells. The shift of such a cell is that of two separate faces with the oxide between them, and not of a bonded gate stack.", "check_against_measurements": "This method missed its check: for six elements, differences between mean shifts were 0.32 V off, where 0.25 was allowed and predicting no change gives 0.44. That supports a large change's direction, and not its size. The other quantities are unchecked. Measured with Al alone, in other stacks: +40 mV for each 10¹⁴/cm² (Suarez-Segovia et al., IEEE Electron Device Letters), and +0.12 V for 0.56 nm of its oxide (Zheng et al., IEEE Transactions on Electron Devices, 2022). No measured shift was compared for P.", "limits": "There is no silicon channel, gate metal or fixed charge, and the layer was put at the interface by hand. The potentials have no explicit long-range electrostatics. PET-MAD's energies favour large dipoles more than r²SCAN's do, so it probably exaggerates differences between layers. The slab's free faces can set its gap. The melt's height is fixed by an assumed volume for each oxide, which the added thickness mostly repeats.", "note": "This is one small glass. Its step scatters from glass to glass by 0.6 to 1.2 V, depending on the layer, so only the mean of many is a prediction. A state's shares are as the DFT code divides it among the atoms, and another division would give other shares.", "zero_of_the_shifts": "The blank only adds HfO₂ to HfO₂, which should shift nothing, yet its vacuum step lies 0.26 ± 0.05 V from that of the stack with no layer, for an unknown cause. So the zero of these shifts is unsure by about that much, and those from the blank were mostly more negative than the measured ones. This layer's mean shift is negative from the blank and positive from the stack with no layer, so the calculation doesn't show which way it moves a threshold.", "threshold_shift_of_all_cells_V": {"mean": -0.025, "standard_error": 0.11, "cells": 124, "mean_from_the_stack_with_no_layer": 0.246}, "r2SCAN": {"vacuum_step_hafnia_less_silica_eV": -2.396, "slab_gap_eV": 3.241, "highest_filled_state_shares": {"O": 0.95, "Si": 0.0, "Hf": 0.01, "Al": 0.0, "P": 0.04}, "lowest_empty_state_shares": {"O": 0.42, "Si": 0.0, "Hf": 0.58, "Al": 0.0, "P": 0.0}, "threshold_shift_V": 0.706, "largest_force_left_eV_per_angstrom": 0.086, "dopants": {"Al": {"effective_coordination_number": 3.93, "oxygen_bond_angstrom": 1.767, "share_of_its_oxygens_on_Si": 0.29, "share_of_its_oxygens_on_Hf": 0.43}, "P": {"effective_coordination_number": 3.92, "oxygen_bond_angstrom": 1.538, "share_of_its_oxygens_on_Si": 0.13, "share_of_its_oxygens_on_Hf": 0.47}}, "Si_O_Si_bridges": 45, "oxygens_on_one_Si": 6, "O_O_bonds": 0}, "structure_from_the_learned_potentials": {"cell_angstrom": [10.5, 10.5, 29.0], "elements": "O O O O O O O O O Si O O Si Si O Si Si Si O O O O O O O Si O O O O O Si O O O O O O O O O O Si Si Si O Si O O O Si O O O Si Si O O Si Si Si O Si O Si Si O O Si O Si Si O Hf O O O O O O O Hf Hf O O O Hf Hf O Hf O O O Hf Hf O Hf O O O Hf O O O O O O Hf O O O O Hf O O Hf O Hf Hf O O O O Hf O Hf O O O O O Hf O Hf Hf O Hf Hf O Hf O Hf O O Al O P O O O O O P P O O O O O O Al O Al Al O P O O", "tags": "100100010010101110101101110110001101111000110010000000101110111110110000222121121221112121122211111112121211212221111122122112111222221221222122111111111111111111111111", "positions_angstrom": [[2.529, 2.482, 10.082], [7.977, 2.748, 6.658], [0.426, 9.484, 7.241], [2.832, 9.536, 12.074], [2.584, 2.646, 5.531], [4.185, 0.449, 5.992], [9.515, 9.741, 5.054], [1.66, 5.624, 9.686], [2.039, 4.202, 7.557], [7.746, 1.691, 7.854], [1.348, 10.004, 14.089], [6.371, 1.012, 7.397], [3.294, 1.796, 8.849], [0.568, 9.525, 5.614], [6.489, 3.997, 13.768], [5.08, 4.305, 8.932], [1.568, 5.575, 11.303], [9.56, 9.828, 8.028], [5.991, 9.59, 10.529], [1.297, 8.131, 5.117], [8.468, 6.05, 9.974], [4.025, 0.481, 9.44], [8.597, 4.931, 5.417], [8.905, 7.945, 11.665], [7.524, 2.338, 9.299], [2.499, 2.588, 11.717], [0.085, 3.268, 6.029], [9.01, 3.569, 13.985], [5.412, 3.842, 10.474], [8.351, 9.051, 7.273], [9.152, 0.88, 7.858], [5.559, 10.349, 6.65], [3.82, 2.224, 12.529], [0.02, 5.798, 11.664], [2.138, 6.81, 7.293], [0.223, 9.78, 11.714], [9.482, 9.404, 9.559], [6.104, 1.547, 11.256], [2.044, 4.155, 11.936], [9.245, 4.48, 8.001], [2.243, 1.184, 7.683], [7.773, 6.522, 7.368], [9.034, 6.376, 11.462], [3.442, 8.104, 11.594], [9.147, 3.828, 6.492], [1.614, 5.299, 5.234], [6.726, 2.846, 10.616], [8.038, 7.598, 5.031], [1.598, 0.23, 5.281], [6.657, 4.666, 8.628], [1.607, 3.85, 6.039], [4.051, 5.562, 8.551], [10.165, 6.702, 6.397], [6.602, 9.758, 5.51], [6.504, 0.074, 11.739], [1.216, 6.734, 5.958], [1.446, 1.449, 12.223], [4.78, 7.678, 12.522], [4.78, 9.552, 9.443], [2.69, 1.112, 6.114], [7.825, 4.205, 12.985], [2.431, 6.864, 11.796], [9.281, 9.415, 11.167], [3.865, 8.324, 10.034], [1.451, 10.354, 12.546], [8.066, 5.465, 8.548], [4.392, 2.928, 8.293], [8.123, 10.392, 11.737], [8.619, 6.443, 5.995], [5.19, 9.317, 7.882], [2.451, 5.576, 8.305], [8.099, 9.102, 5.661], [5.484, 3.965, 22.151], [4.014, 7.466, 23.539], [2.718, 2.218, 23.914], [5.385, 7.061, 18.039], [5.16, 9.215, 23.964], [6.643, 8.936, 20.146], [8.43, 5.271, 15.713], [8.013, 3.967, 21.961], [8.912, 2.844, 16.415], [6.6, 5.715, 22.442], [1.35, 2.218, 22.439], [1.305, 2.266, 20.312], [7.803, 7.956, 17.74], [2.422, 5.234, 16.503], [1.351, 9.217, 22.437], [0.252, 3.981, 19.766], [10.412, 2.215, 23.965], [5.899, 0.548, 19.341], [1.56, 9.246, 20.276], [2.719, 9.22, 23.911], [2.717, 5.721, 23.913], [4.014, 0.465, 23.541], [7.408, 4.158, 19.692], [6.474, 2.331, 20.306], [4.126, 3.49, 20.265], [5.307, 1.19, 17.625], [0.532, 4.12, 17.817], [5.371, 4.298, 18.957], [2.343, 0.509, 19.675], [2.764, 7.467, 21.954], [4.251, 9.668, 19.59], [5.159, 5.714, 23.964], [2.885, 4.184, 18.975], [7.968, 5.718, 23.918], [9.011, 2.98, 19.227], [6.91, 6.47, 16.597], [0.234, 3.968, 22.152], [6.045, 7.223, 14.779], [0.235, 7.468, 22.151], [10.412, 9.217, 23.964], [9.265, 7.467, 23.544], [9.169, 5.405, 20.089], [7.765, 0.543, 18.267], [4.007, 5.472, 17.832], [5.362, 5.048, 16.323], [1.19, 7.443, 19.482], [4.013, 3.964, 23.542], [8.014, 0.467, 21.96], [2.548, 0.546, 17.797], [7.97, 2.219, 23.919], [8.015, 7.466, 21.96], [3.703, 1.511, 16.55], [1.192, 5.676, 20.377], [6.601, 2.217, 22.444], [9.687, 8.338, 19.586], [0.282, 4.287, 15.433], [4.052, 1.618, 19.93], [2.764, 0.467, 21.955], [5.486, 0.467, 22.152], [9.266, 0.465, 23.543], [0.235, 0.467, 22.148], [1.349, 5.718, 22.438], [4.862, 7.845, 19.838], [5.16, 2.216, 23.969], [6.602, 9.216, 22.441], [9.185, 9.537, 18.043], [5.488, 7.466, 22.151], [9.264, 3.966, 23.546], [7.969, 9.219, 23.917], [8.085, 7.081, 19.622], [2.761, 3.967, 21.958], [10.411, 5.717, 23.967], [9.031, 1.824, 17.912], [10.305, 0.669, 18.124], [1.394, 4.115, 16.549], [9.926, 8.901, 16.333], [4.291, 5.633, 13.913], [1.91, 8.736, 16.479], [8.127, 5.742, 12.635], [2.083, 2.799, 16.31], [9.216, 4.002, 15.453], [0.621, 7.889, 16.254], [7.617, 5.448, 18.181], [5.768, 0.058, 13.174], [3.151, 6.966, 19.084], [7.886, 3.432, 11.575], [3.739, 0.234, 15.028], [4.647, 2.596, 15.013], [4.609, 1.262, 13.735], [0.588, 7.037, 15.064], [2.642, 9.32, 14.996], [5.105, 4.269, 14.715], [6.489, 5.979, 20.433], [4.719, 7.104, 13.994], [0.544, 7.111, 17.649], [3.647, 7.93, 14.68]]}, "structure_after_r2SCAN": {"cell_angstrom": [10.5, 10.5, 29.0], "elements": "O O O O O O O O O Si O O Si Si O Si Si Si O O O O O O O Si O O O O O Si O O O O O O O O O O Si Si Si O Si O O O Si O O O Si Si O O Si Si Si O Si O Si Si O O Si O Si Si O Hf O O O O O O O Hf Hf O O O Hf Hf O Hf O O O Hf Hf O Hf O O O Hf O O O O O O Hf O O O O Hf O O Hf O Hf Hf O O O O Hf O Hf O O O O O Hf O Hf Hf O Hf Hf O Hf O Hf O O Al O P O O O O O P P O O O O O O Al O Al Al O P O O", "tags": "100100010010101110101101110110001101111000110010000000101110111110110000222121121221112121122211111112121211212221111122122112111222221221222122111111111111111111111111", "positions_angstrom": [[2.542, 2.575, 10.018], [7.977, 2.748, 6.658], [0.426, 9.484, 7.241], [2.66, 9.54, 11.983], [2.584, 2.646, 5.531], [4.185, 0.449, 5.992], [9.515, 9.741, 5.054], [1.611, 5.633, 9.659], [2.039, 4.202, 7.557], [7.746, 1.691, 7.854], [1.352, 10.298, 14.04], [6.371, 1.012, 7.397], [3.298, 1.826, 8.82], [0.568, 9.525, 5.614], [6.309, 4.15, 13.77], [5.081, 4.314, 8.915], [1.486, 5.606, 11.268], [9.56, 9.828, 8.028], [5.895, 9.606, 10.562], [1.297, 8.131, 5.117], [8.445, 6.003, 9.991], [3.994, 0.502, 9.432], [8.597, 4.931, 5.417], [8.645, 7.973, 11.6], [7.51, 2.333, 9.314], [2.342, 2.602, 11.631], [0.085, 3.268, 6.029], [8.785, 3.58, 14.104], [5.386, 3.886, 10.469], [8.351, 9.051, 7.273], [9.152, 0.88, 7.858], [5.559, 10.349, 6.65], [3.58, 2.177, 12.542], [-0.026, 5.966, 11.663], [2.138, 6.81, 7.293], [0.038, 9.665, 11.88], [9.484, 9.445, 9.582], [5.968, 1.578, 11.21], [1.871, 4.158, 11.901], [9.245, 4.48, 8.001], [2.243, 1.184, 7.683], [7.773, 6.522, 7.368], [8.947, 6.418, 11.468], [3.339, 8.138, 11.528], [9.147, 3.828, 6.492], [1.614, 5.299, 5.234], [6.671, 2.853, 10.605], [8.038, 7.598, 5.031], [1.598, 0.23, 5.281], [6.657, 4.666, 8.628], [1.607, 3.85, 6.039], [4.051, 5.562, 8.551], [10.165, 6.702, 6.397], [6.602, 9.758, 5.51], [6.388, 0.129, 11.743], [1.216, 6.734, 5.958], [1.231, 1.441, 11.931], [4.672, 7.8, 12.504], [4.731, 9.569, 9.425], [2.69, 1.112, 6.114], [7.682, 4.24, 13.019], [2.412, 6.847, 11.761], [9.14, 9.431, 11.17], [3.792, 8.343, 9.983], [1.317, 10.405, 12.457], [8.066, 5.465, 8.548], [4.418, 2.93, 8.268], [8.011, 10.458, 11.716], [8.619, 6.443, 5.995], [5.19, 9.317, 7.882], [2.451, 5.576, 8.305], [8.099, 9.102, 5.661], [5.041, 4.299, 22.183], [3.571, 7.8, 23.571], [2.276, 2.553, 23.946], [5.116, 7.323, 18.005], [4.718, 9.549, 23.996], [6.318, 9.219, 20.173], [8.151, 5.308, 15.815], [7.571, 4.301, 21.993], [8.799, 2.93, 16.539], [6.158, 6.049, 22.474], [0.907, 2.552, 22.471], [0.881, 2.687, 20.345], [7.608, 8.191, 17.726], [2.045, 5.674, 16.561], [0.908, 9.551, 22.468], [-0.177, 4.37, 19.808], [9.969, 2.549, 23.997], [5.508, 0.82, 19.368], [1.214, 9.609, 20.288], [2.277, 9.554, 23.943], [2.275, 6.055, 23.944], [3.571, 0.799, 23.573], [6.985, 4.451, 19.754], [6.005, 2.618, 20.348], [3.663, 3.74, 20.272], [5.06, 1.518, 17.647], [0.203, 4.486, 17.863], [4.98, 4.586, 19.031], [1.66, 0.913, 19.495], [2.321, 7.801, 21.986], [3.987, 9.929, 19.487], [4.716, 6.049, 23.996], [2.518, 4.56, 18.997], [7.526, 6.052, 23.95], [8.621, 3.284, 19.304], [6.682, 6.653, 16.612], [-0.209, 4.302, 22.184], [5.888, 7.354, 14.76], [-0.208, 7.802, 22.183], [9.97, 9.551, 23.996], [8.822, 7.801, 23.576], [8.749, 5.714, 20.194], [7.558, 0.74, 18.342], [3.714, 5.757, 17.829], [5.088, 5.244, 16.345], [0.911, 7.811, 19.534], [3.57, 4.299, 23.574], [7.571, 0.801, 21.992], [2.221, 0.756, 17.683], [7.528, 2.553, 23.951], [7.573, 7.8, 21.992], [3.47, 1.749, 16.547], [0.786, 6.044, 20.403], [6.159, 2.551, 22.476], [9.318, 8.622, 19.744], [0.05, 4.461, 15.472], [3.517, 1.898, 19.816], [2.321, 0.801, 21.987], [5.043, 0.801, 22.184], [8.824, 0.8, 23.575], [-0.208, 0.801, 22.18], [0.906, 6.053, 22.47], [4.56, 8.131, 19.791], [4.718, 2.55, 24.001], [6.159, 9.551, 22.473], [8.934, 9.73, 18.093], [5.045, 7.8, 22.183], [8.821, 4.3, 23.578], [7.527, 9.553, 23.949], [7.73, 7.396, 19.698], [2.319, 4.301, 21.989], [9.968, 6.051, 23.998], [8.8, 2.026, 18.108], [10.135, 0.932, 18.547], [1.127, 4.464, 16.632], [9.775, 9.57, 16.311], [4.117, 5.781, 13.906], [1.71, 8.908, 16.346], [8.1, 5.743, 12.664], [1.964, 3.215, 16.49], [8.994, 4.081, 15.545], [0.277, 8.356, 16.226], [7.273, 5.697, 18.245], [5.663, 0.172, 13.194], [2.831, 7.272, 19.082], [7.778, 3.4, 11.655], [3.695, 0.377, 15.119], [4.429, 2.772, 14.981], [4.488, 1.368, 13.76], [-0.039, 7.383, 15.182], [2.566, 9.517, 14.961], [4.929, 4.435, 14.722], [6.079, 6.315, 20.458], [4.567, 7.243, 13.968], [0.106, 7.778, 17.73], [3.501, 8.084, 14.645]]}, "run_times": ["melt and quench of 2 cells with the learned potential PET-MAD, 64 runs (168 atoms): 2,604 to 7,128 s each on 4 vCPUs (AMD EPYC, Intel Xeon).", "r²SCAN relaxation, 127 runs (168 atoms): 114 to 1,436 s each on 16 vCPUs (AMD EPYC, Intel Xeon).", "HSE06 single point, 4 runs (168 atoms): 409 to 771 s each on 16 vCPUs (AMD EPYC, Intel Xeon)."]}